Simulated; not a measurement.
{"formula": "C9H7BN10", "space_group": "P-1", "property": "orbital make-up of the electronic states", "method": {"name": "r²SCAN+rVV10, with Löwdin's projections of the states", "program": "our DFT code", "known_error": "In our tests on 61 crystals, our DFT code and VASP agreed within 0.05 eV on a centre and 1 point on a share nine times in ten, but another choice of orbitals often changes a share by 10 to 60% of itself, and typically moves a centre by 0.1 eV, or by 0.3 for an early metal's d and 0.7 for a metal's p."}, "notes": ["Our DFT code projects the states on free atoms' orbitals, made orthogonal by Löwdin's method, and our own script averages over energy, so counts and shares are approximate.", "A shell's centre is the mean energy of the middle 80% of its filled states, over all its element's atoms, and its marks are the means around their 10% and 90% points. Its count includes its share of the bonds, so a formally empty shell has one too.", "What a shell has below the lowest energy that is counted, as in the 2s bands of N, O and F, is left out, so its count can be short.", "Energies are from the valence-band top, and states are counted down to −12 eV. A shell may have gaps between its marks, so its centre is a mean and needn't be a level. Weight in a distant band can pull a mark far out, and the centre too.", "The shares of the highest filled and the lowest empty state are means over any states that are degenerate with them. Those within 0.3 eV can differ, since a flatter band nearby can outweigh that state.", "The rest of the states lies in shells that aren't named, such as most elements' outer s, or in no orbital, as between the atoms.", "The remaining notes are on the crystal's structure and ground state.", "In a crystal of molecules, the gap in r²SCAN+rVV10 was typically 35 to 45% narrower than by G₀W₀ in our tests."], "structure": {"cell": {"a": 7.05, "b": 8.084, "c": 11.448, "alpha": 104.58, "beta": 96.15, "gamma": 112.56}, "sites": [["C", "2i", 0.2218, 0.4037, 0.1055], ["C", "2i", 0.2286, 0.2269, 0.0677], ["C", "2i", 0.2326, 0.5018, 0.0228], ["C", "2i", 0.2432, 0.1487, 0.9494], ["C", "2i", 0.2467, 0.4264, 0.9003], ["C", "2i", 0.2507, 0.246, 0.8626], ["C", "2i", 0.2549, 0.5254, 0.8148], ["C", "2i", 0.2694, 0.4484, 0.6968], ["C", "2i", 0.2715, 0.2713, 0.664], ["H", "2i", 0.2098, 0.4624, 0.1991], ["H", "2i", 0.223, 0.1496, 0.1329], ["H", "2i", 0.2274, 0.6381, 0.0488], ["H", "2i", 0.2479, 0.0127, 0.9234], ["H", "2i", 0.2507, 0.6622, 0.8427], ["H", "2i", 0.2805, 0.5208, 0.6284], ["H", "2i", 0.2825, 0.2061, 0.5719], ["B", "2i", 0.2535, 0.9643, 0.6919], ["N", "2i", 0.0606, 0.8153, 0.7137], ["N", "2i", 0.1169, 0.2248, 0.3396], ["N", "2i", 0.2095, 0.8654, 0.2435], ["N", "2i", 0.2463, 0.6478, 0.4277], ["N", "2i", 0.2508, 0.7819, 0.4927], ["N", "2i", 0.2547, 0.9296, 0.5542], ["N", "2i", 0.2602, 0.1713, 0.7418], ["N", "2i", 0.2899, 0.2739, 0.3835], ["N", "2i", 0.3806, 0.9485, 0.2417], ["N", "2i", 0.4432, 0.9573, 0.7664]], "relaxed_in": "r²SCAN+rVV10", "starting_structure": "a measured one from the Crystallography Open Database"}, "values": {"filled_shells": {"C 2p": {"electrons_per_atom": 2.8, "centre_eV": -4.74, "lower_mark_eV": -9.6, "upper_mark_eV": -1.0}, "H 1s": {"electrons_per_atom": 0.7, "centre_eV": -5.67, "lower_mark_eV": -9.9, "upper_mark_eV": -2.9}, "B 2p": {"electrons_per_atom": 1.6, "centre_eV": -7.43, "lower_mark_eV": -9.5, "upper_mark_eV": -2.7}, "N 2p": {"electrons_per_atom": 3.2, "centre_eV": -4.66, "lower_mark_eV": -8.6, "upper_mark_eV": -0.3}}, "shares_within_0.3_eV_of_the_valence_band_top_percent": {"N 2p": 79, "C 2p": 19, "the rest": 1}, "shares_within_0.3_eV_of_the_conduction_band_bottom_percent": {"C 2p": 78, "N 2p": 19, "the rest": 3}, "shares_of_the_highest_filled_state_percent": {"N 2p": 78, "C 2p": 21, "the rest": 1}, "shares_of_the_lowest_empty_state_percent": {"C 2p": 79, "N 2p": 18, "the rest": 3}}, "ground_state": {"method": "r²SCAN+rVV10", "program": "our DFT code", "energy_above_hull_meV_per_atom": 383, "magnetic_order": "none"}, "notes_on_the_results": {"notes": ["The remaining notes are on the crystal's structure and ground state.", "Its volume ends 5% smaller than in the measured structure from which it began. The calculation leaves out thermal and zero-point expansion."]}, "run_times": {"this_property": ["Our DFT code, r²SCAN+rVV10 single point with density of states (54 atoms, 48 k-points, 432-point k-mesh for the density of states): 2.2 min on 16 vCPUs (AMD EPYC)."]}}